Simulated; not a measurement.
{"material": "amorphous SiO₂/largely crystalline HfO₂ with an oxide layer of 75% Sc and 25% P", "family": "dipole layers between amorphous silica and largely crystalline hafnia", "design": {"dopant": "P", "codopant": "Sc", "share": 75}, "added_cations_1e14_per_cm2": {"P": 1.81, "Sc": 5.44}, "method": "Learned potentials made this structure. NEP89 quenched the two films, and PET-MAD relaxed them, and then, with every mass set to 25 u, melted the middle of the stack at 5000 K, held it at 3200 K for 4.5 ps, cooled it to 1400 K in 9 ps and then to 100 K, and relaxed it. r²SCAN at 500 eV (PAW, Γ point, dipole correction) then relaxed it for up to 12 steps, towards 0.12 eV/Å. Atoms tagged 0 stayed where the potentials put them, and those tagged 2 moved as one body. The undoped stacks' and crystalline oxides' values were calculated beforehand in the DFT code, with the same PAW files. A threshold shift is the vacuum step of a blank, which is the same stack with a layer of HfO₂, less this stack's. In trials with P alone, no chain of bonds joined the silica to the hafnia in 3 of 16 cells. The shift of such a cell is that of two separate faces with the oxide between them, and not of a bonded gate stack.", "check_against_measurements": "This method missed its check: for six elements, differences between mean shifts were 0.32 V off, where 0.25 was allowed and predicting no change gives 0.44. That supports a large change's direction, and not its size. The other quantities are unchecked. No measured shift was compared for P. Measured with Sc alone, in other stacks: −0.05 V for a whole film of its oxide, with fixed charge taken out (Adachi et al., ECS Transactions 11(4), 157, 2007).", "limits": "There is no silicon channel, gate metal or fixed charge, and the layer was put at the interface by hand. The potentials have no explicit long-range electrostatics. PET-MAD's energies favour large dipoles more than r²SCAN's do, so it probably exaggerates differences between layers. The slab's free faces can set its gap. The melt's height is fixed by an assumed volume for each oxide, which the added thickness mostly repeats.", "note": "This is one small glass. Its step scatters from glass to glass by 0.6 to 1.2 V, depending on the layer, so only the mean of many is a prediction. A state's shares are as the DFT code divides it among the atoms, and another division would give other shares.", "zero_of_the_shifts": "The blank only adds HfO₂ to HfO₂, which should shift nothing, yet its vacuum step lies 0.26 ± 0.05 V from that of the stack with no layer, for an unknown cause. So the zero of these shifts is unsure by about that much, and those from the blank were mostly more negative than the measured ones. This layer's mean shift is negative from the blank and positive from the stack with no layer, so the calculation doesn't show which way it moves a threshold.", "threshold_shift_of_all_cells_V": {"mean": -0.219, "standard_error": 0.077, "cells": 128, "mean_from_the_stack_with_no_layer": 0.046}, "r2SCAN": {"vacuum_step_hafnia_less_silica_eV": -2.052, "slab_gap_eV": 3.389, "highest_filled_state_shares": {"O": 0.91, "Si": 0.01, "Hf": 0.01, "P": 0.0, "Sc": 0.08}, "lowest_empty_state_shares": {"O": 0.39, "Si": 0.0, "Hf": 0.61, "P": 0.0, "Sc": 0.0}, "threshold_shift_V": 0.907, "largest_force_left_eV_per_angstrom": 0.109, "dopants": {"P": {"effective_coordination_number": 3.97, "oxygen_bond_angstrom": 1.532, "share_of_its_oxygens_on_Si": 0.5, "share_of_its_oxygens_on_Hf": 0.38}, "Sc": {"effective_coordination_number": 4.22, "oxygen_bond_angstrom": 2.035, "share_of_its_oxygens_on_Si": 0.38, "share_of_its_oxygens_on_Hf": 0.62}}, "Si_O_Si_bridges": 41, "oxygens_on_one_Si": 14, "O_O_bonds": 0}, "structure_from_the_learned_potentials": {"cell_angstrom": [10.5, 10.5, 29.0], "elements": "O O O O O O O O O Si O O Si Si O Si Si Si O O O O O O O Si O O O O O Si O O O O O O O O O O Si Si Si O Si O O O Si O O O Si Si O O Si Si Si O Si O Si Si O O Si O Si Si O Hf O O Hf Hf Hf O O Hf Hf O O O O Hf O O O O Hf Hf Hf Hf Hf O O O O Hf Hf O O O Hf O Hf O O O Hf Hf O O Hf O O Hf O Hf O O O Hf Hf O O O O O O Hf O O O O O O O O O O O O O P O O P Sc O O Sc O O Sc Sc O Sc O O Sc O O", "tags": "0110111011010100010100100010011100100001110011011111110100010000010011112111221212211112112211111122211222221222112122222212122111112212221211111111111111111111111111", "positions_angstrom": [[2.528, 2.356, 7.823], [2.38, 7.302, 11.033], [9.666, 0.197, 10.679], [9.384, 2.866, 5.55], [0.797, 1.161, 12.557], [9.535, 0.964, 14.6], [9.748, 8.018, 10.253], [5.701, 1.542, 8.208], [4.297, 1.942, 10.351], [2.431, 8.307, 9.752], [9.777, 0.232, 5.82], [8.97, 6.505, 12.128], [1.121, 2.605, 8.597], [10.48, 1.495, 11.212], [4.651, 5.591, 5.281], [5.046, 5.304, 8.435], [5.757, 1.38, 6.596], [10.13, 9.478, 9.738], [10.267, 6.33, 7.636], [9.401, 2.654, 11.332], [6.161, 8.542, 7.938], [0.676, 4.146, 8.441], [1.741, 5.547, 18.059], [8.3, 8.687, 6.269], [2.06, 7.514, 8.421], [2.782, 2.344, 6.205], [1.801, 7.531, 13.659], [6.246, 7.569, 5.495], [6.214, 5.723, 7.403], [7.513, 4.01, 12.314], [1.258, 9.521, 9.898], [8.777, 6.769, 10.516], [2.756, 3.814, 5.517], [6.211, 10.37, 6.121], [6.975, 2.239, 10.389], [10.495, 1.789, 7.756], [9.468, 9.701, 8.275], [2.093, 6.323, 6.112], [4.251, 1.66, 5.982], [3.644, 9.304, 9.459], [1.179, 1.944, 10.109], [5.774, 8.799, 10.807], [6.706, 8.83, 6.441], [8.045, 3.649, 6.137], [3.929, 4.826, 14.208], [4.337, 7.621, 12.725], [3.29, 5.213, 6.099], [5.31, 4.415, 13.514], [1.276, 10.054, 14.665], [4.868, 6.664, 9.334], [2.839, 6.969, 12.591], [5.508, 4.033, 9.279], [5.878, 9.634, 13.387], [7.36, 7.099, 9.869], [1.117, 7.121, 7.15], [7.806, 2.528, 11.734], [1.428, 1.684, 5.556], [7.371, 4.934, 5.309], [9.78, 4.975, 8.402], [0.6, 0.886, 14.181], [6.162, 5.963, 5.798], [6.855, 2.518, 6.16], [9.676, 9.382, 6.704], [8.59, 4.231, 7.577], [10.389, 1.69, 6.124], [5.968, 7.888, 9.465], [3.717, 4.89, 7.629], [0.492, 8.458, 6.459], [4.923, 9.065, 12.218], [9.307, 5.385, 9.875], [5.59, 2.434, 9.575], [6.886, 4.566, 13.694], [3.488, 9.18, 23.719], [3.47, 4.4, 18.276], [10.147, 3.629, 16.03], [5.296, 3.45, 18.045], [1.739, 2.779, 23.289], [1.74, 8.028, 23.287], [7.535, 10.354, 14.099], [6.991, 6.739, 23.656], [5.32, 0.608, 17.971], [3.488, 5.364, 22.189], [5.239, 8.028, 23.288], [1.669, 0.03, 18.146], [7.457, 3.795, 14.961], [7.193, 0.706, 15.877], [6.965, 5.997, 19.821], [10.493, 0.115, 22.188], [0.162, 8.121, 19.62], [3.31, 2.881, 19.587], [10.487, 3.93, 23.713], [5.238, 9.495, 21.9], [1.705, 1.511, 19.613], [5.324, 1.879, 19.563], [4.969, 7.167, 19.593], [10.316, 9.588, 18.269], [6.967, 4.614, 18.16], [5.543, 8.597, 18.305], [10.49, 6.74, 23.655], [3.491, 1.49, 23.662], [1.74, 4.244, 21.897], [7.037, 10.008, 17.554], [3.67, 9.879, 17.952], [8.742, 9.499, 21.896], [1.742, 1.517, 21.707], [8.743, 6.77, 21.701], [8.739, 2.777, 23.282], [10.49, 9.182, 23.713], [8.661, 1.854, 19.531], [6.986, 3.928, 23.709], [5.236, 1.516, 21.701], [6.99, 1.489, 23.652], [8.942, 6.897, 19.627], [1.694, 6.785, 19.618], [5.239, 6.767, 21.704], [9.066, 5.772, 17.992], [5.238, 2.778, 23.283], [8.739, 4.247, 21.894], [8.745, 1.519, 21.7], [10.489, 5.364, 22.187], [1.742, 6.766, 21.704], [6.99, 0.112, 22.187], [10.441, 0.356, 20.093], [3.489, 3.931, 23.715], [7.122, 6.256, 13.705], [6.988, 5.364, 22.187], [3.489, 0.113, 22.193], [10.496, 5.614, 20.137], [8.872, 0.504, 17.938], [6.915, 6.01, 16.698], [3.191, 8.177, 19.316], [3.566, 0.377, 19.99], [1.742, 9.492, 21.895], [8.741, 8.03, 23.284], [7.036, 0.469, 19.922], [3.489, 6.739, 23.659], [10.49, 1.489, 23.659], [5.237, 4.245, 21.893], [0.048, 8.341, 16.725], [6.99, 9.18, 23.712], [0.142, 2.744, 19.197], [7.563, 1.351, 12.806], [3.469, 5.624, 20.087], [4.786, 6.009, 18.02], [9.357, 6.667, 14.672], [3.497, 3.377, 14.941], [2.99, 5.363, 12.987], [8.475, 7.035, 13.498], [8.353, 8.548, 13.404], [7.078, 8.6, 16.051], [2.671, 2.372, 15.807], [1.694, 8.363, 15.383], [3.696, 10.094, 12.045], [1.453, 2.104, 14.9], [8.581, 7.215, 16.495], [8.398, 8.455, 18.403], [6.996, 3.06, 19.926], [8.616, 2.48, 15.821], [3.103, 0.449, 10.464], [3.504, 8.586, 16.451], [5.278, 7.218, 16.318], [8.324, 3.149, 17.84], [4.12, 5.914, 15.375], [0.022, 4.22, 17.731], [2.224, 3.204, 17.062], [3.381, 1.144, 16.285]]}, "structure_after_r2SCAN": {"cell_angstrom": [10.5, 10.5, 29.0], "elements": "O O O O O O O O O Si O O Si Si O Si Si Si O O O O O O O Si O O O O O Si O O O O O O O O O O Si Si Si O Si O O O Si O O O Si Si O O Si Si Si O Si O Si Si O O Si O Si Si O Hf O O Hf Hf Hf O O Hf Hf O O O O Hf O O O O Hf Hf Hf Hf Hf O O O O Hf Hf O O O Hf O Hf O O O Hf Hf O O Hf O O Hf O Hf O O O Hf Hf O O O O O O Hf O O O O O O O O O O O O O P O O P Sc O O Sc O O Sc Sc O Sc O O Sc O O", "tags": "0110111011010100010100100010011100100001110011011111110100010000010011112111221212211112112211111122211222221222112122222212122111112212221211111111111111111111111111", "positions_angstrom": [[2.528, 2.356, 7.823], [2.521, 7.465, 10.984], [9.64, 0.252, 10.629], [9.384, 2.866, 5.55], [0.732, 1.256, 12.472], [9.492, 0.977, 14.543], [9.846, 8.035, 10.176], [5.701, 1.542, 8.208], [4.377, 1.953, 10.409], [2.471, 8.416, 9.666], [9.777, 0.232, 5.82], [9.079, 6.639, 12.056], [1.121, 2.605, 8.597], [10.434, 1.569, 11.135], [4.651, 5.591, 5.281], [5.046, 5.304, 8.435], [5.757, 1.38, 6.596], [10.155, 9.527, 9.716], [10.267, 6.33, 7.636], [9.42, 2.791, 11.223], [6.161, 8.542, 7.938], [0.676, 4.146, 8.441], [1.649, 6.086, 17.537], [8.3, 8.687, 6.269], [2.06, 7.514, 8.421], [2.782, 2.344, 6.205], [1.671, 7.499, 13.56], [6.246, 7.569, 5.495], [6.214, 5.723, 7.403], [7.469, 4.242, 12.121], [1.281, 9.606, 9.838], [8.827, 6.832, 10.447], [2.756, 3.814, 5.517], [6.211, 10.37, 6.121], [7.052, 2.306, 10.287], [10.495, 1.789, 7.756], [9.468, 9.701, 8.275], [2.093, 6.323, 6.112], [4.251, 1.66, 5.982], [3.652, 9.426, 9.303], [1.191, 1.96, 10.091], [5.656, 8.75, 10.821], [6.706, 8.83, 6.441], [8.045, 3.649, 6.137], [3.846, 4.848, 14.025], [4.276, 7.759, 12.959], [3.29, 5.213, 6.099], [5.329, 4.723, 13.477], [1.322, 10.116, 14.402], [4.883, 6.658, 9.339], [2.81, 7.077, 12.541], [5.491, 4.042, 9.283], [5.807, 9.846, 13.281], [7.392, 7.202, 9.877], [1.117, 7.121, 7.15], [7.822, 2.737, 11.624], [1.428, 1.684, 5.556], [7.371, 4.934, 5.309], [9.78, 4.975, 8.402], [0.529, 0.918, 14.053], [6.162, 5.963, 5.798], [6.855, 2.518, 6.16], [9.676, 9.382, 6.704], [8.59, 4.231, 7.577], [10.389, 1.69, 6.124], [5.959, 7.896, 9.459], [3.717, 4.89, 7.629], [0.492, 8.458, 6.459], [4.847, 9.143, 12.209], [9.288, 5.407, 9.859], [5.619, 2.449, 9.556], [6.914, 4.858, 13.515], [3.418, 9.816, 23.261], [3.435, 5.003, 17.584], [10.218, 3.943, 15.734], [5.275, 4.061, 17.566], [1.669, 3.415, 22.83], [1.67, 8.664, 22.828], [7.454, 10.608, 14.018], [6.921, 7.375, 23.197], [5.204, 1.222, 17.613], [3.418, 6.0, 21.73], [5.17, 8.663, 22.829], [1.608, 0.59, 17.734], [7.543, 4.193, 14.801], [7.051, 1.268, 15.615], [6.884, 6.598, 19.387], [10.423, 0.75, 21.73], [0.114, 8.708, 19.234], [3.27, 3.526, 19.082], [10.417, 4.565, 23.254], [5.168, 10.13, 21.441], [1.695, 2.15, 19.132], [5.2, 2.551, 19.111], [4.878, 7.756, 19.155], [10.266, 10.197, 17.904], [6.93, 5.212, 17.718], [5.469, 9.248, 17.988], [10.42, 7.376, 23.197], [3.421, 2.125, 23.203], [1.67, 4.879, 21.439], [6.949, 10.65, 17.307], [3.615, 10.378, 17.519], [8.672, 10.134, 21.437], [1.672, 2.153, 21.249], [8.673, 7.405, 21.243], [8.669, 3.413, 22.823], [10.42, 9.817, 23.255], [8.626, 2.476, 19.121], [6.917, 4.564, 23.25], [5.166, 2.151, 21.243], [6.921, 2.124, 23.194], [8.879, 7.52, 19.213], [1.631, 7.319, 19.148], [5.169, 7.402, 21.245], [8.921, 6.375, 17.584], [5.168, 3.414, 22.824], [8.669, 4.882, 21.436], [8.675, 2.154, 21.241], [10.419, 5.999, 21.728], [1.672, 7.401, 21.245], [6.92, 0.748, 21.728], [10.371, 0.972, 19.651], [3.42, 4.566, 23.256], [7.116, 6.542, 13.452], [6.919, 5.999, 21.728], [3.42, 0.748, 21.734], [10.424, 6.199, 19.67], [8.856, 1.163, 17.493], [6.783, 6.608, 16.242], [3.083, 8.748, 18.881], [3.479, 0.989, 19.556], [1.672, 10.128, 21.437], [8.671, 8.666, 22.825], [7.023, 1.059, 19.458], [3.419, 7.374, 23.2], [10.42, 2.124, 23.2], [5.167, 4.88, 21.434], [-0.047, 8.789, 16.474], [6.92, 9.815, 23.254], [0.106, 3.372, 18.822], [7.577, 1.646, 12.766], [3.392, 6.223, 19.609], [4.711, 6.642, 17.561], [9.328, 6.989, 14.536], [3.405, 3.3, 14.378], [2.993, 5.46, 12.796], [8.49, 7.299, 13.315], [8.322, 8.798, 13.166], [7.086, 9.24, 15.728], [2.646, 2.473, 15.45], [1.587, 8.454, 15.225], [3.561, 10.067, 11.948], [1.294, 2.16, 14.812], [8.479, 7.847, 16.173], [8.317, 9.104, 18.085], [6.917, 3.664, 19.484], [8.672, 2.787, 15.602], [3.098, 0.531, 10.377], [3.461, 8.85, 16.122], [5.064, 7.542, 15.744], [8.345, 3.785, 17.485], [3.81, 5.723, 15.41], [-0.144, 4.805, 17.35], [2.396, 3.397, 16.664], [3.385, 1.224, 15.834]]}, "run_times": ["melt and quench of 2 cells with the learned potential PET-MAD, 64 runs (166 atoms): 2,189 to 5,757 s each on 4 vCPUs (AMD EPYC, Intel Xeon).", "r²SCAN relaxation, 128 runs (166 atoms): 149 to 872 s each on 16 vCPUs (AMD EPYC, Intel Xeon).", "HSE06 single point, 4 runs (166 atoms): 520 to 951 s each on 16 vCPUs (AMD EPYC, Intel Xeon)."]}